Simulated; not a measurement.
{"material": "ScSb on β-Ga₂O₃(100)", "family": "contacts to zinc oxide and gallium oxide", "design": {"semiconductor": "beta-Ga2O3", "face": "(100)", "contact": "ScSb"}, "name": "ScSb on β-Ga₂O₃(100)", "semiconductor": "beta-Ga2O3", "semiconductor_face": "(100)", "contact": "ScSb", "contact_structure": "relaxed from COD 1527139", "contact_space_group": "Fm-3m", "spin": "none, so any magnetic order is left out", "terminating_element": null, "segregated_element": null, "method": "Periodic cells of alternating semiconductor and contact, each with two interfaces and its own orientation of the contact, which takes the strain. The learned potential PET-MAD chose each cell's endings and arrangement. The DFT code then relaxed all but the semiconductor's middle in r²SCAN (PAW, 480 eV). A barrier joins r²SCAN's Fermi level to the bulk's HSE06 band edges through the electrostatic potential in that middle. It and the interface energy are means of the cell's two interfaces. The interface energy is against the bulk semiconductor and the strained contact, whose strain energy is the learned potential's, at the chemical potentials given, which are in the middle of any range that is left free, and against the pure element for any added atoms. That with no reservoir has each cell at the potentials that favour it least, of those that the two crystals allow. A relaxation has settled once its forces are under 0.12 eV/Å and the next step promises under 0.03 eV, or once they are under 0.35 eV/Å and two steps have gained under 0.03 eV.", "check_against_measurements": {"summary": "This method failed its comparison with measurements on such contacts. Against published electron barriers of 28 contacts on ZnO and β-Ga₂O₃, it was 0.57 eV off (root mean square), and 0.28 eV too low on average. The difference between two contacts was 0.75 eV off, which is worse than the 0.25 eV of predicting none, as it makes barriers vary with the metal far more than measured ones do. Compounds and interface energies are unchecked. That comparison came before the search was made to favour stoichiometric faces, and a rerun of most of its cases was still worse than predicting none. The calculated gaps of ZnO and β-Ga₂O₃ are only 2.50 and 4.19 eV, against a measured 3.35 (as quoted in Allen's thesis, University of Canterbury, 2008) and 4.88 (as quoted by Mock et al., Physical Review B 96, 245205, 2017), so hole barriers are probably too low. So these values are this method's, and aren't known to be a real contact's.", "properties": {}}, "notes": ["every interface is clean and at 0 K; the search lets the outer 3 to 4 Å of each crystal mix, which for a reactive metal can take up most or all of the contact, as that may be only 11 Å thick", "the search is short and can miss the lowest arrangement, and the barriers have no image lowering or band bending", "the k-mesh is shifted to leave out the zone's centre, so states at a band's very edge aren't sampled; a negative barrier means that the Fermi level lies in the band, and its size is rough", "in choosing the cells, any more or less O than a stoichiometric face has was priced at whichever end of the semiconductor's range of chemical potentials favours it least"], "caution": "Some of these results are doubtful; see the notes after them.", "electron_barrier_eV": 0.03, "hole_barrier_eV": 4.16, "hse06_band_gap_eV": 4.19, "interface_energy_J_per_m2": -2.43, "interface_energy_with_no_reservoir_J_per_m2": -0.6, "values_are": "means over the cells", "cells_without_a_result": 0, "barrier_standard_error_eV": 0.27, "barrier_standard_error_is": "from the 0.27 eV by which such a contact's cells usually scatter", "chemical_potentials_against_the_elements_eV": {"Ga": -2.61, "O": -1.74, "Sc": -1.14, "Sb": -1.14}, "cells": [{"contact_face": "(100)", "contact_strains_percent": [3.3, -1.3], "area_angstrom2": 35.3, "formula": "Ga36O56Sb8Sc12", "electron_barrier_eV": 0.03, "hole_barrier_eV": 4.16, "interface_energy_J_per_m2": -2.43, "rough_electron_barriers_at_the_semiconductors_upper_and_lower_faces_from_the_field_in_its_middle_eV": [-0.02, 0.08], "k_mesh": [6, 4, 1], "largest_force_eV_per_angstrom": 0.071, "relaxation_settled": true, "thickest_mixed_layer_angstrom": 3.9, "contact_atoms": 20, "contact_atoms_over_3.6_angstrom_from_the_semiconductors": 4, "structure_from_the_learned_potential": {"lattice_angstrom": [[0.0, 5.808, 0.0], [-6.077, 0.0, 0.0], [-0.306, -2.474, 42.178]], "species": ["Sc", "Sc", "Sb", "Sb", "Ga", "Sb", "Sb", "Ga", "Sc", "O", "O", "Sc", "Sc", "O", "O", "O", "O", "O", "O", "Ga", "Ga", "Ga", "Ga", "O", "O", "O", "O", "Ga", "Ga", "Ga", "Ga", "O", "O", "O", "O", "O", "O", "O", "O", "Ga", "Ga", "Ga", "Ga", "O", "O", "O", "O", "Ga", "Ga", "Ga", "Ga", "O", "O", "O", "O", "O", "O", "O", "O", "Ga", "Ga", "Ga", "Ga", "O", "O", "O", "O", "Ga", "Ga", "Ga", "Ga", "O", "O", "O", "O", "O", "O", "O", "O", "Ga", "Ga", "Ga", "Ga", "O", "O", "O", "O", "Ga", "Ga", "Ga", "Ga", "O", "O", "O", "O", "Ga", "O", "Sc", "O", "O", "Sc", "Sc", "Ga", "O", "Sb", "Sc", "Sb", "Sc", "Sc", "Sc", "Sb", "Sb"], "cartesian_positions_angstrom": [[-1.926, 2.082, -19.211], [-4.905, 4.786, -19.117], [-4.949, 1.897, -19.068], [-1.902, 4.981, -19.031], [-0.374, 0.54, -17.057], [-4.97, 4.332, -16.191], [-1.94, 2.465, -16.115], [-3.418, 0.444, -15.453], [-1.491, 4.25, -13.441], [-2.936, 5.735, -13.598], [-0.122, 5.691, -13.201], [-4.585, 4.4, -13.109], [-1.418, 1.378, -13.127], [-0.039, 2.937, -12.902], [-2.974, 2.983, -12.882], [-4.549, 4.324, -11.037], [-1.529, 1.511, -11.046], [-1.517, 4.203, -11.038], [-4.559, 1.668, -10.918], [-3.05, 2.88, -10.861], [-6.06, 2.885, -10.838], [-4.557, 0.086, -9.986], [-1.514, 5.743, -9.993], [-3.029, 0.035, -8.997], [-6.082, 0.037, -8.994], [-3.025, 2.914, -8.942], [-0.014, 2.916, -8.934], [-4.554, 2.922, -7.877], [-1.523, 2.921, -7.849], [-3.039, 5.74, -7.027], [-6.076, 5.739, -7.026], [-4.556, 4.531, -7.016], [-1.519, 4.534, -7.0], [-4.556, 1.338, -6.917], [-1.519, 1.336, -6.9], [-3.041, 0.153, -5.067], [0.004, 0.152, -5.067], [-3.038, 2.77, -4.931], [0.0, 2.77, -4.931], [-1.519, 1.561, -4.864], [-4.557, 1.561, -4.864], [-3.038, 4.38, -4.054], [0.0, 4.38, -4.054], [-1.519, 4.423, -3.02], [-4.557, 4.423, -3.02], [-1.519, 1.426, -2.931], [-4.557, 1.426, -2.931], [0.0, 1.469, -1.897], [-3.038, 1.469, -1.897], [-1.519, 4.288, -1.087], [-4.557, 4.288, -1.087], [0.0, 3.079, -1.02], [-3.038, 3.079, -1.02], [0.0, 5.69, -0.913], [-3.038, 5.69, -0.913], [-1.519, 4.504, 0.913], [-4.557, 4.504, 0.913], [-1.519, 1.308, 1.02], [-4.557, 1.308, 1.02], [0.0, 0.099, 1.087], [-3.038, 0.099, 1.087], [-1.519, 2.918, 1.897], [-4.557, 2.918, 1.897], [0.0, 2.961, 2.931], [-3.038, 2.961, 2.931], [0.0, 5.772, 3.02], [-3.038, 5.772, 3.02], [-4.557, 0.006, 4.054], [-1.519, 0.006, 4.054], [0.0, 2.826, 4.864], [-3.038, 2.826, 4.864], [-4.557, 1.616, 4.931], [-1.519, 1.616, 4.931], [-4.555, 4.237, 5.082], [-1.522, 4.236, 5.076], [-0.006, 3.046, 6.91], [-3.032, 3.048, 6.926], [-3.032, 5.65, 7.043], [-0.006, 5.654, 7.036], [-4.559, 4.452, 7.036], [-1.516, 4.443, 7.034], [-0.021, 1.468, 7.868], [-3.029, 1.462, 7.878], [-4.569, 1.486, 8.917], [-1.52, 1.482, 8.977], [-4.559, 4.337, 9.011], [-1.498, 4.327, 9.027], [-3.031, 4.266, 9.996], [-6.06, 4.454, 10.032], [-4.57, 1.472, 10.812], [-1.545, 1.441, 10.91], [-3.086, 2.676, 10.972], [-6.051, 0.251, 11.005], [-3.062, 0.032, 11.068], [-6.034, 2.888, 11.137], [-0.795, 3.602, 12.829], [-1.533, 1.64, 12.967], [-2.996, 5.262, 13.118], [-4.412, 0.877, 13.413], [-3.803, 3.7, 13.847], [-0.176, 0.64, 14.198], [-3.104, 1.999, 14.496], [-5.506, 3.532, 14.916], [-2.126, 0.103, 14.944], [-5.211, 5.325, 16.961], [-2.156, 5.552, 16.938], [-2.162, 2.64, 17.212], [-5.198, 2.377, 17.415], [-2.164, 2.498, 20.163], [-5.328, 5.248, 20.141], [-5.215, 2.352, 20.195], [-2.261, 5.401, 20.028]]}, "structure_relaxed_in_r2scan": {"lattice_angstrom": [[0.0, 5.808, 0.0], [-6.077, 0.0, 0.0], [-0.281, -2.354, 42.113]], "species": ["Sc", "Sc", "Sb", "Sb", "Ga", "Sb", "Sb", "Ga", "Sc", "O", "O", "Sc", "Sc", "O", "O", "O", "O", "O", "O", "Ga", "Ga", "Ga", "Ga", "O", "O", "O", "O", "Ga", "Ga", "Ga", "Ga", "O", "O", "O", "O", "O", "O", "O", "O", "Ga", "Ga", "Ga", "Ga", "O", "O", "O", "O", "Ga", "Ga", "Ga", "Ga", "O", "O", "O", "O", "O", "O", "O", "O", "Ga", "Ga", "Ga", "Ga", "O", "O", "O", "O", "Ga", "Ga", "Ga", "Ga", "O", "O", "O", "O", "O", "O", "O", "O", "Ga", "Ga", "Ga", "Ga", "O", "O", "O", "O", "Ga", "Ga", "Ga", "Ga", "O", "O", "O", "O", "Ga", "O", "Sc", "O", "O", "Sc", "Sc", "Ga", "O", "Sb", "Sc", "Sb", "Sc", "Sc", "Sc", "Sb", "Sb"], "cartesian_positions_angstrom": [[-1.932, 1.976, -19.163], [-4.958, 4.779, -19.112], [-4.953, 1.888, -19.067], [-1.963, 4.865, -19.059], [-0.473, 0.405, -17.049], [-4.983, 4.276, -16.163], [-1.964, 2.371, -16.122], [-3.501, 0.437, -15.439], [-1.45, 4.23, -13.748], [-2.917, 5.721, -13.558], [-0.147, 5.669, -13.205], [-4.567, 4.436, -13.13], [-1.436, 1.36, -13.108], [-0.065, 2.971, -12.865], [-2.917, 3.037, -12.874], [-4.539, 4.357, -11.012], [-1.526, 1.524, -11.006], [-1.508, 4.193, -10.883], [-4.548, 1.716, -10.899], [-3.027, 2.934, -10.889], [-6.064, 2.937, -10.868], [-4.551, 0.125, -9.996], [-1.511, 5.774, -9.964], [-3.038, 0.06, -8.958], [-6.063, 0.063, -8.958], [-3.03, 2.919, -8.912], [0.005, 2.918, -8.908], [-4.549, 2.931, -7.875], [-1.515, 2.932, -7.871], [-3.037, 5.743, -7.031], [-6.069, 5.743, -7.03], [-4.553, 4.529, -6.958], [-1.514, 4.538, -6.969], [-4.554, 1.346, -6.87], [-1.516, 1.347, -6.87], [-3.036, 0.161, -5.033], [0.002, 0.161, -5.033], [-3.038, 2.77, -4.931], [0.0, 2.77, -4.931], [-1.519, 1.561, -4.864], [-4.557, 1.561, -4.864], [-3.038, 4.38, -4.054], [0.0, 4.38, -4.054], [-1.519, 4.423, -3.02], [-4.557, 4.423, -3.02], [-1.519, 1.426, -2.931], [-4.557, 1.426, -2.931], [0.0, 1.469, -1.897], [-3.038, 1.469, -1.897], [-1.519, 4.288, -1.087], [-4.557, 4.288, -1.087], [0.0, 3.079, -1.02], [-3.038, 3.079, -1.02], [0.0, 5.69, -0.913], [-3.038, 5.69, -0.913], [-1.519, 4.504, 0.913], [-4.557, 4.504, 0.913], [-1.519, 1.308, 1.02], [-4.557, 1.308, 1.02], [0.0, 0.099, 1.087], [-3.038, 0.099, 1.087], [-1.519, 2.918, 1.897], [-4.557, 2.918, 1.897], [0.0, 2.961, 2.931], [-3.038, 2.961, 2.931], [0.0, 5.772, 3.02], [-3.038, 5.772, 3.02], [-4.557, 0.006, 4.054], [-1.519, 0.006, 4.054], [0.0, 2.826, 4.864], [-3.038, 2.826, 4.864], [-4.557, 1.616, 4.931], [-1.519, 1.616, 4.931], [-4.556, 4.227, 5.046], [-1.523, 4.226, 5.041], [-0.006, 3.032, 6.877], [-3.04, 3.034, 6.887], [-3.038, 5.651, 6.989], [-0.008, 5.649, 6.982], [-4.561, 4.444, 7.047], [-1.522, 4.439, 7.044], [-0.014, 1.448, 7.876], [-3.049, 1.448, 7.892], [-4.578, 1.462, 8.912], [-1.524, 1.462, 8.934], [-4.558, 4.32, 8.982], [-1.507, 4.306, 8.987], [-3.03, 4.238, 10.003], [-6.069, 4.408, 10.019], [-4.574, 1.429, 10.886], [-1.55, 1.405, 10.896], [-3.087, 2.629, 10.899], [-6.066, 0.217, 10.924], [-3.074, 0.02, 11.008], [-6.022, 2.846, 11.091], [-0.856, 3.578, 12.768], [-1.556, 1.581, 12.882], [-2.964, 5.328, 13.106], [-4.452, 0.946, 13.235], [-3.796, 3.75, 13.764], [-0.161, 0.77, 14.23], [-3.157, 2.035, 14.444], [-5.489, 3.58, 14.81], [-2.138, 0.147, 14.909], [-5.234, 5.376, 16.913], [-2.182, 5.562, 16.927], [-2.128, 2.663, 17.119], [-5.158, 2.431, 17.319], [-2.151, 2.542, 20.09], [-5.287, 5.343, 20.083], [-5.202, 2.438, 20.128], [-2.232, 5.442, 20.002]]}}], "notes_on_the_results": {"notes": ["in cell 1 one or more of the contact's atoms have at least four O neighbours, as in their oxide, which the mixed layer's thickness can miss; the barrier is that of this reacted interface", "at electron barriers under 0.31 eV the Fermi level is inside r²SCAN's own conduction band, whose electrons may hold the barrier up", "in its cell the two crystals have mixed, so the interface isn't abrupt: the barrier there is that of the mixed layer found, and not of the contact's own crystal and face, and the interface energy includes the heat of that reaction, as far as this thin cell and short search let it go", "the search could add or remove atoms at the chemical potentials given, as if from a reservoir, and the interface energy includes what that gained; had the two crystals been their only source, with pure elements left over, the same cells would give −0.60 J/m², or less if those elements reacted in turn", "the valence edge is the highest level on the k-mesh, without spin–orbit coupling, so the gap and the hole barrier may be a little over this method's converged values"]}, "run_times": ["structure search with the learned potential PET-MAD (112 atoms): 641 s on 16 vCPUs (AMD EPYC).", "r²SCAN relaxation (112 atoms): 139 s on 16 vCPUs (Intel Xeon).", "r²SCAN single point (112 atoms): 622 s on 16 vCPUs (Intel Xeon)."]}